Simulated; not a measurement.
{"formula": "C4H11NO4", "space_group": "Pca2_1", "property": "refractive index and optical absorption", "method": {"name": "r²SCAN+rVV10 by independent particles, moved to HSE06's gap, without excitons, local fields, phonons or spin–orbit coupling", "program": "dft", "known_error": "In our tests on three crystals of molecules or rare-gas atoms the refractive index was 6 to 9% too high, partly because their relaxed cells are denser than the measured ones."}, "notes": ["The onsets rest on HSE06's gap, which is too narrow in such crystals, and leave out excitons, which lower a real edge and so take back much of that error, or reverse it. In our two tests, that gap lay 0.3 and 0.4 eV above the measured edge of absorption.", "Coordinates of k are in the reciprocal axes of the conventional cell.", "The remaining notes are on the crystal's structure and ground state.", "In a crystal of molecules, the gap in r²SCAN+rVV10 was typically 35 to 45% narrower than by G₀W₀ in our tests."], "values": {"refractive_index_at_long_wavelengths": 1.55, "electronic_permittivity": 2.41, "refractive_index_at_589_nm": 1.56, "refractive_index_at_589_nm_by_polarisation": {"along a": 1.6, "along b": 1.56, "along c": 1.52}, "birefringence_at_long_wavelengths": 0.079, "birefringence_at_589_nm": 0.083, "abbe_number": 72, "onset_of_direct_absorption_at_1_per_μm_eV": 6.82, "onset_above_band_gap_eV": 0.12, "onset_of_direct_absorption_at_10_per_μm_eV": 7.22, "direct_absorption_at_589_nm_per_μm": 0, "efficiency_of_an_ideal_solar_cell_0.5_μm_thick_by_direct_absorption_percent": 0.0}, "structure": {"cell": {"a": 10.162, "b": 5.463, "c": 11.269}, "sites": [["C", "4a", 0.0588, 0.0429, 0], ["C", "4a", 0.1395, 0.2241, 0.0722], ["C", "4a", 0.1509, 0.2912, 0.6766], ["C", "4a", 0.2255, 0.9181, 0.2133], ["H", "4a", 0.0189, 0.6881, 0.8821], ["H", "4a", 0.0657, 0.1957, 0.7123], ["H", "4a", 0.0825, 0.2998, 0.1456], ["H", "4a", 0.1226, 0.6334, 0.4245], ["H", "4a", 0.1205, 0.4191, 0.6078], ["H", "4a", 0.171, 0.3725, 0.0136], ["H", "4a", 0.1652, 0.7777, 0.1721], ["H", "4a", 0.1735, 0.0062, 0.2863], ["H", "4a", 0.1894, 0.0223, 0.5545], ["H", "4a", 0.2025, 0.3832, 0.7485], ["H", "4a", 0.1835, 0.8383, 0.746], ["O", "4a", 0.0305, 0.4157, 0.3239], ["O", "4a", 0.0583, 0.8954, 0.4773], ["O", "4a", 0.1135, 0.8485, 0.9683], ["O", "4a", 0.1488, 0.4744, 0.39], ["N", "4a", 0.2409, 0.1072, 0.623]], "relaxed_in": "r²SCAN+rVV10", "starting_structure": "a measured one from the Crystallography Open Database"}, "ground_state": {"method": "r²SCAN+rVV10", "program": "dft", "energy_above_hull_meV_per_atom": 275, "magnetic_order": "none"}, "notes_on_the_results": {"notes": ["Every transition is moved up by 1.48 eV, which makes the least direct gap 6.70 eV, as in HSE06. That is also its band gap.", "The transition across r²SCAN+rVV10's least direct gap, at the zone-boundary point k = (0, 0.5, 0), is forbidden or nearly so: its Kane energy 2|p|²/m is under 0.01 eV. The first transition at that point whose mean Kane energy is 1 eV or more lies 1.33 eV higher.", "The polarisations' onsets lie close together: their spread, from where one reaches 1 per μm to where all do, is 0.03 eV.", "Up to 14 eV, the mean ε₂, smoothed by 0.1 eV, has a peak of 2.1 at 8.1 eV.", "The remaining notes are on the crystal's structure and ground state.", "Its volume ends 8% smaller than in the measured structure from which it began. The calculation leaves out thermal and zero-point expansion."]}, "run_times": {"this_property": ["HSE06 single point with band energies (80 atoms, 8 k-points, bands at 5 k-points): 59 s on 16 vCPUs (Intel Xeon).", "r²SCAN+rVV10 single point with independent-particle optics (80 atoms, 45 k-points, 281 bands, k·p interpolation between the k-points): 1.9 min on 16 vCPUs (Intel Xeon).", "r²SCAN+rVV10 single point with independent-particle optics (80 atoms, 45 k-points, 1 k-point for the optics, 119 empty bands): 52 s on 16 vCPUs (Intel Xeon).", "Together these used 60 vCPU-minutes."]}}